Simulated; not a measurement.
{"formula": "SrYAu2Ga2", "space_group": "P-3m1", "property": "Mössbauer parameters", "of": {"nucleus": "197Au"}, "method": {"name": "r²SCAN", "program": "dft", "known_error": "Those of linear gold(I) were 11 to 38% too small, and those of square-planar gold(III) up to 1.9 mm/s off, most of all where the measured one is near zero."}, "notes": ["Spin–orbit coupling is left out, which can move the gradients at and beside Au. In our tests it moved some heavy elements' by next to nothing, and Bi's in Bi₂Se₃ by over half.", "The line was fitted to shifts from −1.47 to +2.45 mm/s, so one outside that range may be further off."], "structure": {"cell": {"a": 4.578, "c": 7.576}, "sites": [["Sr", "1a", 0, 0, 0], ["Y", "1b", 0, 0, 0.5], ["Au", "2d", "1/3", "2/3", 0.2963], ["Ga", "2d", "1/3", "2/3", 0.7064]], "relaxed_in": "r²SCAN", "starting_structure": "a calculated one from the Alexandria database"}, "values": {"sites": {"Au": {"isomer_shift_mm_per_s": null, "quadrupole_splitting_mm_per_s": 3.63, "Vzz_1e21_V_per_m2": 34.2, "asymmetry": 0, "Vzz_axis": "along c"}}}, "ground_state": {"method": "r²SCAN", "program": "dft", "energy_above_hull_meV_per_atom": 0, "magnetic_order": "none"}, "notes_on_the_results": {"notes": ["The parameters are for atoms at rest. Velocities are for the γ ray of 77.3 keV. The splitting has the sign of eQVzz, for the ground level's tabulated quadrupole moment Q of +547 mb (Stone, IAEA, INDC(NDS)-0833, 2021).", "At Au the isomer shift comes out as +4.57 mm/s.", "By Löwdin's projections in the DFT code, Au's d orbitals hold 9.55 electrons, and dxy + dx²−y² − (dxz + dyz)/2 − dz² is −0.05, with z along the axis of Vzz. These counts move charge from anions to cations, so they compare only between sites with like neighbours, and to about 0.03 electron. A positive imbalance makes Vzz more positive, but uneven p orbitals, which aren't counted, often outweigh it.", "The isomer shift is against a source in Pt, from the density at the nucleus by a straight line that is fitted to the measured shifts of 12 sites. It misses those by nearly a fifth of their range, so the shift isn't given as a value."]}, "run_times": {"this_property": ["r²SCAN single point with electric field gradients (6 atoms, 3,564 k-points): 74 s on 4 vCPUs (Intel Xeon).", "r²SCAN single point with electric field gradients on a coarser k-mesh as a check (6 atoms, 1,728 k-points): 42 s on 4 vCPUs (Intel Xeon).", "r²SCAN single point (6 atoms, 847 k-points): 19 s on 4 vCPUs (AMD EPYC).", "Together these used 9.0 vCPU-minutes."]}}